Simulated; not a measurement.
{"formula": "Na2PtH6", "space_group": "Fm-3m", "property": "point defect", "of": {"defect": "Li on Na's site"}, "method": {"name": "HSE06 supercell at one k-point, with the atoms held where r²SCAN left them after a search in PBEsol, and corrected for its size", "program": "VASP 6.6.1, with our DFT code for the band gap and the permittivities, and pydefect 0.10.1 for the correction"}, "notes": ["An electron that might trap itself beside it wasn't sought. This Li has no valence electron left to give once the defect's charge is 0, so at +2 the further holes are on the host's atoms. Only the nearest neighbours are listed, so longer bonds may be left out.", "In such a compound of Pt, HSE06's gap may be too wide as well as too narrow, and the levels' depths err with it.", "The remaining notes are on the crystal's structure and ground state.", "The gap in r²SCAN is typically 20 to 30% too narrow, by our tests.", "With spin–orbit coupling a gap in r²SCAN is usually too narrow, so it needn't be nearer the real one than the gap without."], "caution": "Some of these results are doubtful; see the notes after them.", "values": {"host_band_gap_eV": 4.61, "stable_charges": null, "transition_levels": [{"charges": "+2/0", "above_valence_band_eV": null, "below_conduction_band_eV": null}]}, "structure": {"cell": {"a": 7.266}, "sites": [["Na", "8c", 0.25, 0.25, 0.25], ["Pt", "4a", 0, 0, 0], ["H", "24e", 0.2251, 0, 0]], "relaxed_in": "r²SCAN", "starting_structure": "a calculated one from the Materials Project"}, "ground_state": {"method": "r²SCAN", "program": "our DFT code", "energy_above_hull_meV_per_atom": 0, "magnetic_order": "none"}, "notes_on_the_results": {"notes": ["Charges from +2 to −2 were calculated, in a supercell of 72 atoms whose images lie 10.3 Å apart. There, at one mean-value k-point, away from Γ, VASP relaxed 17 defect structures with PBEsol, and then, with r²SCAN, the best at each charge that the defect held. A relaxation stops, often at its first step in the second functional, once it is predicted to gain under 4 meV more in the first or 8 meV in the second, and that gain is counted. One that runs out of steps may have up to 50 meV left. The size correction (after Kumagai and Oba) uses a static permittivity of 6.6.", "VASP then ran HSE06 on three of the defect's structures and on the perfect cell, with the atoms held. Those are the states that were stable in r²SCAN or might become so, and the hybrid hasn't tested any other charge. The valence-band top is the perfect cell's highest level, moved by r²SCAN's step from its k-point to the true top, and the gap of 4.6 eV is HSE06's by our DFT code. These values leave out spin–orbit coupling, which narrows the ground state's gap by 0.15 eV.", "The study in r²SCAN has these doubts. A hole traps itself beside it by 1.14 eV, and in the perfect crystal by 1.07 eV, so the defect hardly binds it, and the energy and levels at a charge of +1 aren't counted. Whether a charge more positive than 0 is stable isn't known, since that turns on an energy that this method can't give. The hybrid ran only on its structures, so a level beside a charge of +1 isn't settled here either.", "As the Fermi level rises through the gap, the defect's charge seems to go from +2 to 0. (+2/0) isn't settled, and came out 1.18 eV above the valence-band top and 3.43 eV below the conduction-band bottom. It takes more than one electron at once (negative U), and there the charge +1 lies 0.67 eV higher. No negative state was found to be stable in the gap.", "Counting from the valence-band top, the study from r²SCAN's energies, in the same gap, has (+2/+1) at 0.94 eV; (+1/0) at 1.14 eV. That study's energy at a charge of +1 isn't plain r²SCAN's, whose self-interaction tends to spread a carrier. The trapped hole's energy is taken from its orbital, as calculated in the same structure without that carrier. Not all of that study's levels are settled.", "At a charge of 0, it has 12 H at 2.49 to 2.56 Å, where Na had 12 H at 2.58 Å. At a charge of +2, it has 12 H at 1.97 to 2.75 Å, where Na had 12 H at 2.58 Å, and lies 0.8 Å off the site, and one H atom has moved 2.4 Å towards the defect's site.", "With self-interaction taken out, the study in r²SCAN traps a hole 1.14 eV from the valence-band top, at a charge of +1. Methods can differ by half an eV or more on such a carrier, even on one structure."], "on_the_method": {"known_error": "This sort of defect wasn't checked systematically, but donors' levels deeper than 0.1 eV were 0.3 eV from measured ones on average, and anion vacancies' 0.5 eV."}}, "run_times": {"this_property": ["Our DFT code, r²SCAN single point (9 atoms, 5×5×5 k-mesh): 3 s on 4 vCPUs (Intel Xeon 6975P-C).", "Our DFT code, HSE06 single point with band energies (9 atoms, 4×4×4 k-mesh, bands at 1 k-point): 6 s on 16 vCPUs (Intel Xeon).", "Our DFT code, r²SCAN single point with band energies (9 atoms, 6×6×6 k-mesh, bands at 4 k-points): 5 s on 4 vCPUs (Intel Xeon).", "Our DFT code, r²SCAN DFPT Γ-point phonons, permittivity and Born charges with their ground state (9 atoms, 5×5×5 k-mesh, further k-points of its own for the field's response): 14 s on 4 vCPUs (Intel Xeon).", "pydefect, finite-size charge corrections, 19 runs: 1 to 4 s each on 4 vCPUs (AMD EPYC), summing to 49 s.", "Its runs, timed or not, include those on the perfect crystal, and the semilocal search for the defect's structures."]}}